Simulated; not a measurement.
{"formula": "In3AlSb4", "space_group": "P-43m", "property": "vacancy", "of": {"defect": "In vacancy", "charge": 0}, "method": {"name": "r²SCAN+rVV10 supercell, relaxed in a fixed cell", "program": "dft", "known_error": "In 25 pure metals the vacancy's energy was 0.3 eV from the measured one on average and up to 1.1 eV off, and five vacancies other than O's in compounds with a gap were 0.2 to 1.1 eV too low; no alloy or metallic compound was checked, and of magnetic compounds only two oxides, whose O vacancies were 0.3 and 0.9 eV too high."}, "notes": ["It is in a supercell of 64 atoms that repeats every 12.9 Å.", "In the compound the chemical potential of In is at most its element's, and wherever it is lower, the vacancy costs less by as much.", "This functional tends to spread holes that may really be localised, with a distortion and a deep level, and no starting structure was made to localise a single one.", "Only the neutral defect was calculated, though in a crystal with a gap a charged one may cost less.", "The values leave out spin–orbit coupling.", "The remaining notes are on the crystal's structure and ground state.", "Without spin–orbit coupling, a narrow gap in r²SCAN+rVV10 of a compound of Sb, Te, Hg or Tl can be too wide as well as too narrow.", "With spin–orbit coupling a gap in r²SCAN+rVV10 is usually too narrow, so it needn't be nearer the real one than the gap without."], "caution": "Some of these results are doubtful; see the notes after them.", "structure": {"cell": {"a": 6.427}, "sites": [["In", "3c", 0, 0.5, 0.5], ["Al", "1a", 0, 0, 0], ["Sb", "4e", 0.2415, 0.2415, 0.2415]], "relaxed_in": "r²SCAN+rVV10", "starting_structure": "an ordered model of a disordered alloy, made by putting other elements into a structure from the Materials Project or the Crystallography Open Database and relaxing it with the learned potential PET-OMat"}, "values": {"formation_energy_with_its_atom_put_in_its_element_eV": 2.68, "the_same_with_no_atom_moved_eV": 3.29, "element_as": "fcc In (space group Fm-3m)", "change_of_net_moment_muB": null}, "ground_state": {"method": "r²SCAN+rVV10", "program": "dft", "energy_above_hull_meV_per_atom": 6, "magnetic_order": "none"}, "notes_on_the_results": {"notes": ["The energy with no atom moved is rough, since it adds the gain by relaxing as found on the relaxation's coarser k-points.", "Relaxing moves the nearest atoms: 4 Sb by 0.40 Å inwards.", "It has no moment in this cell, where both spins share an odd number of electrons equally, though a lone vacancy would have at least one unpaired. The crystal's gap in r²SCAN+rVV10 is 0.59 eV, and the vacancy leaves 3.0 holes in the valence band or near it. Electrons or holes crowd the band of so small a cell, and an estimate of that, 0.12 eV, has been taken off the energy. Even so, the vacancy's energy can lie 0.5 eV from a lone one's.", "The final run's finer k-points raised the vacancy's energy by 0.20 eV, which is included. A learned potential (PET-OMat) gave DFT its first guess, and found no other low minimum by pushing the atoms around this vacancy. From the undistorted crystal, DFT reached the same energy. Two further starting structures for DFT had a new bond between two of the vacancy's anions. Those gave no clearly lower form.", "The remaining notes are on the crystal's structure and ground state.", "Another structure of this formula, one built by analogy with a form of In₃GaSb₄, in space group I-42m, lies 5 meV per atom below the crystal."]}, "run_times": {"this_property": ["The learned potential PET-OMat, relaxations of a supercell with a vacancy (63 atoms, 1 defect position): 35 s on 16 vCPUs (AMD EPYC).", "r²SCAN+rVV10 relaxation in a fixed cell, 9 runs (4 k-points): from 32 s (64 atoms, 4 steps) to 81 s (63 atoms, spin-polarised, 5 steps) on 16 vCPUs (AMD EPYC), summing to 8.4 min.", "r²SCAN+rVV10 single point, 11 runs (63 atoms, spin-polarised): from 35 s (4 k-points) to 2.2 min (3×3×3 k-mesh) on 16 vCPUs (AMD EPYC), summing to 11 min.", "r²SCAN+rVV10 single point, 2 runs (8 atoms): 8 s (32 k-points) and 13 s (6×6×6 k-mesh) on 4 vCPUs (AMD EPYC).", "Together these used 5.3 vCPU-hours.", "Its runs, timed or not, include those on the perfect crystal, but not any shared ones behind its element's energy."]}}